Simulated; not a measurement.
{"formula": "ScZr2Au3", "space_group": "Cmmm", "property": "magnetic moments under pressure", "method": {"name": "r²SCAN, from cells of slightly less and more volume with the shape and atoms relaxed, at 0 K", "program": "dft", "known_error": "In our tests of r²SCAN on three strongly magnetic metals, the net moment's fall with pressure was within 12% of the measured one in two of them, but three times too small in YFe₂, and in 29 crystals whose d ln m/d ln V was 1 or more, another meta-GGA found no magnetic order in half, and typically differed by a factor of two in the rest."}, "notes": ["The values leave out spin–orbit coupling.", "The remaining notes are on the crystal's structure and ground state.", "r²SCAN can give a metal moments that are too large, or that the real one lacks, and can choose the wrong order."], "caution": "The crystal's structure or ground state is in some doubt; see the notes after the results.", "structure": {"cell": {"a": 4.815, "b": 14.383, "c": 6.88}, "sites": [["Sc", "4i", 0, 0.3299, 0], ["Zr", "2a", 0, 0, 0], ["Zr", "2d", 0, 0, 0.5], ["Zr", "4j", 0, 0.3515, 0.5], ["Au", "4l", 0, 0.5, 0.2132], ["Au", "8n", 0, 0.1805, 0.2658]], "relaxed_in": "r²SCAN", "starting_structure": "a calculated one from the Alexandria database"}, "values": {"log_moment_slope_with_log_volume": 0.8, "hydrostatic_bulk_modulus_GPa": 130}, "ground_state": {"method": "r²SCAN", "program": "dft", "energy_above_hull_meV_per_atom": 55, "magnetic_order": "ferromagnetic", "kind_of_order_is_decided_in_this_method": false}, "notes_on_the_results": {"notes": ["With 2% less and more volume (steps of 0.02 in ln V), and the shape and atoms relaxed, in the same magnetic order, the pressure changes by +2.72 and −2.48 GPa, which is a bulk modulus of 130 GPa. Each 1% of volume changes a by 0.33%, b by 0.36% and c by 0.31%.", "The integral of the spin density's size, which is 0.23 μB per atom, changes by −1.67% when squeezed and by +1.53% when stretched, so d ln m/d ln V is 0.80. The net moment changes by −0.019 and +0.016 μB per formula unit.", "The remaining notes are on the crystal's structure and ground state.", "The magnetic order is undecided, since the lowest states are too close to rank with confidence."]}, "run_times": {"this_property": ["r²SCAN relaxation in a fixed cell, 6 runs (12 atoms, 420 k-points, spin-polarised): from 33 s (3 steps) to 90 s (4 steps) on 16 vCPUs, summing to 5.4 min."]}}